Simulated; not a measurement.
{"formula": "BiInSn2Te5", "space_group": "Cmc2_1", "property": "Mössbauer parameters", "of": {"nucleus": "119Sn"}, "method": {"name": "r²SCAN+rVV10", "program": "dft", "known_error": "In our tests its isomer shifts missed 27 measured ones by 0.12 mm/s on average, and its splittings were typically a quarter off, and too large for tin(II)."}, "notes": ["The parameters are for atoms at rest. Velocities are for the γ ray of 23.87 keV. The splitting has the sign of eQVzz, for the excited level's tabulated quadrupole moment Q of −132 mb (Stone, IAEA, INDC(NDS)-0833, 2021). A site's number counts its element's sites in the structure's order.", "The isomer shift is against CaSnO₃ or SnO₂, from the density at the nucleus by a straight line that is fitted to the measured shifts of 27 sites. How well it ranks similar crystals hasn't been tested.", "Spin–orbit coupling is left out, which can move the gradients at and beside Bi, In, Sn and Te. In our tests it moved some heavy elements' by next to nothing, and Bi's in Bi₂Se₃ by over half.", "The remaining notes are on the crystal's structure and ground state.", "The ground state's band edges weren't searched for again with spin–orbit coupling, so its gap with that may be too wide. The ground state's two gaps alone don't show whether spin–orbit coupling has inverted the bands.", "Without spin–orbit coupling, the gap in r²SCAN+rVV10 of a compound of Pb, Bi or Po can be far wider than the real one, as it is in PbTe and Bi₂Te₃.", "With spin–orbit coupling a gap in r²SCAN+rVV10 is usually too narrow, unless the bands are inverted, so it needn't be nearer the real one than the gap without."], "structure": {"cell": {"a": 4.348, "b": 19.713, "c": 14.19}, "sites": [["Bi", "4a", 0, 0.1991, 0], ["In", "4a", 0, 0.448, 0.3998], ["Sn", "4a", 0, 0.1222, 0.2945], ["Sn", "4a", 0, 0.1415, 0.6443], ["Te", "4a", 0, 0.034, 0.0211], ["Te", "4a", 0, 0.2936, 0.6613], ["Te", "4a", 0, 0.31, 0.3441], ["Te", "4a", 0, 0.3538, 0.9977], ["Te", "4a", 0, 0.4764, 0.7372]], "relaxed_in": "r²SCAN+rVV10", "starting_structure": "a calculated one from the Alexandria database"}, "values": {"sites": {"Sn1": {"isomer_shift_mm_per_s": 3.52, "quadrupole_splitting_mm_per_s": -1.27, "Vzz_1e21_V_per_m2": 15.1, "asymmetry": 0.33, "Vzz_axis": "at 88° to its shortest bond (to Te)"}, "Sn2": {"isomer_shift_mm_per_s": 3.35, "quadrupole_splitting_mm_per_s": 0.69, "Vzz_1e21_V_per_m2": -8.2, "asymmetry": 0.37, "Vzz_axis": "at 50° to its shortest bond (to Te)"}}, "mean_isomer_shift_mm_per_s": 3.43}, "ground_state": {"method": "r²SCAN+rVV10", "program": "dft", "energy_above_hull_meV_per_atom": 35, "magnetic_order": "none"}, "notes_on_the_results": {"notes": ["By Löwdin's projections, Sn1's valence shell holds 1.90 s and 1.86 p electrons, of which the p orbital along the axis of Vzz holds 0.53 electrons, and the two across it 0.66 each on average; Sn2's valence shell holds 1.87 s and 1.96 p electrons, of which the p orbital along the axis of Vzz holds 0.74 electrons, and the two across it 0.61 each on average. These counts move charge from anions to cations, so they compare only between sites with like neighbours, and to about 0.03 electron. In our tests an imbalance of under 0.2 electron followed the gradient poorly. In a few test crystals an s electron was worth about +3.6 mm/s of shift, and a p electron −0.4."]}, "run_times": {"this_property": ["r²SCAN+rVV10 single point with electric field gradients (18 atoms, 80 k-points): 31 s on 16 vCPUs (AMD EPYC).", "r²SCAN+rVV10 single point (18 atoms, 80 k-points): 44 s on 16 vCPUs (AMD EPYC).", "Together these used 20 vCPU-minutes."]}}